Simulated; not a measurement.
{"formula": "YbZn", "space_group": "Pm-3m", "property": "electron–phonon coupling and superconductivity", "method": {"name": "Harmonic phonons and their coupling to the electrons by linear response in r²SCAN, without spin–orbit coupling, and then the isotropic Eliashberg equations, with an assumed μ* of 0.13, the conventional value (arXiv:cond-mat/9604124), which we take at the phonons' root mean square energy", "program": "dft", "known_error": "In our tests on 39 superconductors it gave 0.3 to 5.5 times the measured transition temperature, and typically 1.3 times, on 20 its λ was typically 1.5 times the value inferred from experiment, and a few metals that hardly superconduct, or don't, got transitions of up to 12 K, but no crystal in those tests has f electrons among its bands."}, "notes": ["The mesh of phonons stands for a supercell 15 Å wide. The electrons' smearing of 0.4 eV, with which the phonons were calculated, can hide a weak charge-density wave. For the sums over the Fermi surface, the phonons and their coupling were interpolated onto a much denser mesh.", "r²SCAN treats the f electrons of Yb as ordinary band electrons, which is wrong where they are nearly localised. Their repulsion, which is left out, makes them heavier, and can break pairs or bind them without phonons, so the real heat capacity and transition may be quite different. Spin–orbit coupling is left out, which may matter with Yb.", "A transition temperature of zero means that none was found down to 0.1 K.", "The remaining notes are on the crystal's structure and ground state.", "r²SCAN binds trivalent Yb too weakly, by about 0.6 eV for each Yb atom beyond its usual error, and divalent YbCl₂ by 0.4, in our tests against measurement. It also puts Yb's filled 4f levels too high, which narrows the gap of a compound of divalent Yb or closes it."], "caution": "Some of these results are doubtful; see the notes after them.", "values": {"electron_phonon_coupling_lambda": 0.15, "lambda_by_the_element_that_moves": {"Yb": 0.07, "Zn": 0.07}, "three_lowest_branches_share_of_lambda_percent": 50, "most_strongly_coupled_share_of_the_zone_that_gives_half_of_lambda_percent": 38, "superconducting_temperature_K": 0.0, "superconducting_temperature_at_other_mu_star_K": {"0.10": 0, "0.16": 0}, "superconducting_temperature_anisotropic_K": 0.0, "sommerfeld_coefficient_with_phonon_enhancement_mJ_per_K2_per_mol_of_formula_units": 4.6, "states_of_both_spins_at_fermi_level_per_eV_per_atom": 0.84, "plasma_energy_eV": 4.4, "root_mean_square_fermi_speed_1e6_m_per_s": 0.44, "coupling_weighted_logarithmic_mean_phonon_energy_meV": 10, "coupling_weighted_root_mean_square_phonon_energy_meV": 12, "lambda_times_mean_square_phonon_energy_meV2": 22, "phonon_energy_below_which_half_of_lambda_lies_meV": 12, "highest_phonon_energy_meV": 17}, "structure": {"cell": {"a": 3.545}, "sites": [["Yb", "1a", 0, 0, 0], ["Zn", "1b", 0.5, 0.5, 0.5]], "relaxed_in": "r²SCAN", "starting_structure": "a measured one from the Crystallography Open Database"}, "ground_state": {"method": "r²SCAN", "program": "dft", "energy_above_hull_meV_per_atom": 0, "magnetic_order": "none"}, "notes_on_the_results": {"notes": ["With an eighth of the points on the mesh for the Fermi surface, λ comes out 3% lower. The full mesh's density of states is within 3% of the converged one. The phonons' own mesh wasn't refined. At q = (0.5, 0, 0) and q = (0.5, 0.5, 0) in the reciprocal axes of the cell that is given, where a distortion would double the primitive cell, the phonons are merely interpolated, so an instability there could be missed.", "The remaining notes are on the crystal's structure and ground state.", "Its volume ends 7% smaller than in the measured structure from which it began, which is beyond the usual error.", "Learned potentials relaxed some other structures of this formula and put them higher, and DFT didn't calculate them, so one may still be lower.", "Spin–orbit coupling takes the ground state's density of states at the Fermi level from 0.87 to 1.59 per eV per atom. So large a change may come from a sharp peak, and is then unreliable."]}, "run_times": {"this_property": ["r²SCAN single point (2 atoms, 256 k-points): 3 s on 4 vCPUs (Intel Xeon).", "r²SCAN relaxation, 2 runs (2 atoms, 2 steps): 5 s (4,394 k-points) and 6 s (2,048 k-points) on 4 vCPUs.", "r²SCAN DFPT electron–phonon coupling with its ground state, Boltzmann resistivity and Eliashberg equations (2 atoms, 1,458 k-points, 54-point q-mesh, 27,648-point fine k- and q-mesh): 6.2 min on 16 vCPUs (Intel Xeon).", "Together these used 1.7 vCPU-hours."]}}